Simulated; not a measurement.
{"property": "XPS core-level shifts at a defect", "host": "4H-SiC", "formula": "SiC", "space_group": "P6_3mc", "defect": "S on a site of C next to a vacancy of C", "symbol": "S_C–v_C(0)", "charge": 0, "series": ["Core-level shifts of S in 4H-SiC", "Core-level shifts of the host's atoms around a guest on a site of C next to a vacancy of C in 4H-SiC"], "method": "Every value is calculated by DFT, and not measured, in the plane-wave PAW program VASP 6.6.1. The cell has 160 sites, on a lattice from r²SCAN in our DFT code, with one mean-value k-point, a cutoff of 410 eV and the PAW files C, S_GW and Si_GW. The start is the lowest state of this charge in an earlier search of many sites, shapes and spins, in r²SCAN and HSE06. Its relaxation is in the meta-GGA r²SCAN, as a closed shell. That state's bonds, charges and core levels are used to choose at most three atoms, within 5.5 Å of the defect. On that structure, r²SCAN, the screened hybrid HSE06 and the GGA PBEsol give each one's binding energy as the difference of two total energies (ΔSCF), without and with a whole core hole. Its electron leaves the cell, the valence electrons relax, and the atoms and the other core electrons are held. The hole has no spin, and there is no spin–orbit coupling. Such an energy holds a constant of the PAW file, so only its shift is given, from a reference in the same supercell. Our own code aligns each cell with the perfect one by its far atoms' core levels, and takes out the potential of a charged defect's images, as Kumagai and Oba's point charges (Phys. Rev. B 89, 195205) in the crystal's calculated static permittivity. Bader charges are from critic2, with the smooth valence density summed in the whole density's basins, so they can differ from all-electron ones. The warm-ups start from neutral atoms' density, which in a charged cell draws a harmless warning from VASP's mixer (BRMIX).", "definitions": "A positive shift is to a higher binding energy. It's that between two peaks of one sample, with one Fermi level, in the limit of few defects. A defect that moves the Fermi level also moves all the peaks together, which isn't counted. A charged defect's own potential is counted, with no screening by free carriers or by a nearby defect of the other sign. The initial-state part is from the Kohn–Sham core level in the ground state, and the screening part is the rest, which is negative where the electrons screen the hole better than at the reference. The final state is the one that an SCF with a closed shell reached, and there are no satellites, widths or intensities. Few atoms lie beside a dilute defect, so a shift doesn't show that its peak could be seen. A small v is a vacancy.", "lab_check": "This method missed its lab check, whose mark was a mean miss of 25%. On 36 shifts of a host's atom with one or two known bonds changed, r²SCAN's mean miss was 0.63 eV, or 56% of the measured shifts' mean size (59% in HSE06 and 52% in PBEsol). Of the 34 that were measured at 0.3 eV or more, it gave 33 the right sign and 1 almost no shift, but it gave the smaller shift of Si–H in silicon the wrong sign. All are lines of O, C, Si, Ge or As, so no metal's line was checked, and none was measured at a lone defect in a bulk crystal. They are of the same bond at a surface, at an interface or in a film, where its strain, screening and charge differ. Our shift was too large in 13 of the 14 where our defect was charged (mostly O–H), and too small in 15 of the 22 where it was neutral. On 6 shifts between two forms of a guest, mostly in heavily doped or implanted samples, r²SCAN's mean miss was 2.55 eV (89%), with every sign right. Most of that miss is from two shifts in SiO₂ between forms of opposite charge, which it made about 2.5 times too large.", "known_error": "In our tests in r²SCAN, a cell about twice as large moved 35 shifts at 16 charged defects by a mean 0.02 eV (1.5% of their mean size) and at most 0.08, and 12 shifts at 6 neutral ones by a mean 0.04 eV (6%) and at most 0.15, at a deep defect in silicon. A cutoff of 600 eV with harder PAW files for the light elements moved 20 shifts by a mean 0.01 eV (0.7%). Like atoms' core levels in the perfect cells differ by up to 0.04 eV, and mostly by under 0.01, so a shift of under 0.1 eV means little. Searching 61 defects again, with three times the random moves, found a lower state at 7 of their 183 stable charges (4%).", "notes": ["In our tests on a few gas molecules, the frozen core of this PAW file for S made S 2p shifts about 6% larger than all-electron ΔSCF's in PySCF.", "In our tests on a few gas molecules, the frozen core of this PAW file for Si made Si 2p shifts about 10% larger than all-electron ΔSCF's in PySCF with bonds to F or Cl, and about 20% with bonds to O."], "lines": [{"line": "S 2p", "atom": "S1", "which": "the defect's own S", "neighbours_in_r²SCAN": "4 Si at 2.15 to 2.45 Å", "against": "the line of S_C(+2) in the same crystal", "shift_eV": {"r²SCAN": -1.47, "HSE06": -1.48, "PBEsol": -1.41}, "agreement_between_methods": "The three methods agree on the sign. They span 0.07 eV, or 5% of their mean size.", "parts_in_r²SCAN_eV": {"initial_state": -1.41, "screening": -0.06}, "alignment_and_images_included_in_r²SCAN_eV": -0.7, "reference_sites_in_r²SCAN": [{"neighbours": "4 Si at 2.18 to 2.19 Å", "Bader_charge_e": -1.59}]}, {"line": "Si 2p", "atom": "Si5", "which": "the Si whose bonds the defect changes most, or one of several such, which is on or near a site of its own, 2.4 Å from the nearest part of the defect", "neighbours_in_r²SCAN": "2 C at 2.20 to 2.21 Å, 3 Si at 2.28 to 2.45 Å and 1 S at 2.45 Å", "against": "the line of Si on the same kind of site in the perfect crystal", "shift_eV": {"r²SCAN": -0.94, "HSE06": -0.82, "PBEsol": -0.79}, "shift_from_the_mean_line_of_all_its_sites_eV": {"r²SCAN": -0.95, "HSE06": -0.84, "PBEsol": -0.81}, "agreement_between_methods": "The three methods agree on the sign. They span 0.15 eV, or 18% of their mean size.", "parts_in_r²SCAN_eV": {"initial_state": -0.36, "screening": -0.58}, "alignment_and_images_included_in_r²SCAN_eV": 0.04, "reference_sites_in_r²SCAN": [{"is_this_atom's": true, "share": 0.5, "neighbours": "4 C at 1.88 to 1.89 Å", "Bader_charge_e": 2.74, "shift_from_the_mean_eV": -0.02}, {"share": 0.5, "neighbours": "4 C at 1.89 to 1.90 Å", "Bader_charge_e": 2.73, "shift_from_the_mean_eV": 0.02}]}, {"line": "C 1s", "atom": "C7", "which": "the C whose bonds the defect changes most, or one of several such, which is on or near a site of its own, 3.0 Å from the nearest part of the defect", "neighbours_in_r²SCAN": "4 Si at 1.86 to 2.20 Å", "against": "the line of C on the same kind of site in the perfect crystal", "shift_eV": {"r²SCAN": -0.51, "HSE06": -0.5, "PBEsol": -0.45}, "shift_from_the_mean_line_of_all_its_sites_eV": {"r²SCAN": -0.48, "HSE06": -0.47, "PBEsol": -0.42}, "agreement_between_methods": "The three methods agree on the sign. They span 0.06 eV, or 12% of their mean size.", "parts_in_r²SCAN_eV": {"initial_state": -0.19, "screening": -0.32}, "alignment_and_images_included_in_r²SCAN_eV": 0.04, "reference_sites_in_r²SCAN": [{"share": 0.5, "neighbours": "4 Si at 1.88 to 1.90 Å", "Bader_charge_e": -2.73, "shift_from_the_mean_eV": -0.03}, {"is_this_atom's": true, "share": 0.5, "neighbours": "4 Si at 1.89 Å", "Bader_charge_e": -2.73, "shift_from_the_mean_eV": 0.03}]}], "structure_in_r²SCAN": {"shape": "One S lies on a 4-fold site of C, with 4 Si at 2.15 to 2.45 Å. Of the host's other atoms, these have drawn together: Si–Si from 3.08 to 2.28 Å, Si–Si from 3.08 to 2.45 Å and Si–Si from 3.08 to 2.41 Å. The site of C that holds S is of kind 1 of 2, which has 4 Si at 1.88 to 1.90 Å in the perfect crystal.", "largest_force_eV_per_Å": 0.02, "triplet_above_the_closed_shell_at_this_structure_and_k_point_eV": 1.51, "nearest_and_most_shifted_atoms": {"columns": "atom, x, y and z (Å from the defect's middle), and initial-state shift (eV; C 1s, S 2p and Si 2p) from its own site in the perfect crystal, or for one of the defect's own atoms from its reference", "rows": ["S1 0.000 0.000 0.000 -1.41", "Si2 1.809 -0.931 0.710 +0.53", "Si3 0.060 2.046 0.698 +0.60", "Si4 0.057 0.079 -2.162 +0.51", "Si5 -1.662 -1.738 0.443 -0.36", "C6 -3.010 -0.050 -0.034 -0.13", "C7 -1.484 -0.942 2.487 -0.19", "C8 1.672 -2.618 0.015 +0.08", "C9 -1.491 2.733 -0.003 +0.25", "C10 0.057 1.831 2.530 +0.28", "C11 1.614 -0.842 2.548 +0.25", "C12 -1.499 -0.762 -2.646 -0.13", "C13 1.615 -0.830 -2.559 +0.26", "C14 0.061 1.874 -2.560 +0.24", "C15 3.179 0.069 0.004 +0.28", "C16 1.608 2.756 -0.002 +0.31", "Si17 0.078 -3.384 0.728 -0.45", "Si18 -1.515 -2.481 -1.890 -0.49", "Si19 -3.143 -3.447 0.720 -0.62", "C20 -4.671 -2.611 0.005 -0.32"]}, "references": {"S_C(+2)": "One S lies on a 4-fold site of C, with 4 Si at 2.18 to 2.19 Å. The site of C that holds S is of kind 1 of 2, which has 4 Si at 1.88 to 1.90 Å in the perfect crystal."}, "primitive_cell_Å": ["3.0779 0.0000 0.0000", "-1.5390 2.6655 0.0000", "0.0000 0.0000 10.0772"], "supercell_matrix": [[0, 4, 0], [2, -1, -1], [-5, -2, 0]], "nearest_image_Å": 12.3}, "run_times": ["r²SCAN relaxation in VASP, with core levels and a triplet's single point, 2 runs (159 to 160 atoms): 292 to 618 s each on 16 vCPUs (AMD EPYC).", "r²SCAN relaxation of the perfect cell in VASP, with core levels and Bader charges (160 atoms): 369 s on 16 vCPUs (AMD EPYC).", "r²SCAN single point in VASP, and its Bader charges in critic2, 3 runs (159 to 160 atoms): 178 to 278 s each on 16 vCPUs (AMD EPYC, Intel Xeon).", "r²SCAN single points without a core hole and with each, in VASP, from a semilocal warm-up, 4 runs (159 to 160 atoms): 341 to 1,007 s each on 16 vCPUs (AMD EPYC).", "HSE06 single point without a core hole, in VASP, from a semilocal warm-up, 3 runs (159 to 160 atoms): 639 to 710 s each on 16 vCPUs (AMD EPYC, Intel Xeon).", "HSE06 single point with a core hole, in VASP, from a semilocal warm-up, 8 runs (159 to 160 atoms): 397 to 755 s each on 16 vCPUs (AMD EPYC, Intel Xeon).", "PBEsol single points without a core hole and with each, in VASP, from a semilocal warm-up, 4 runs (159 to 160 atoms): 191 to 404 s each on 16 vCPUs (AMD EPYC, Intel Xeon).", "PBEsol single point without a core hole, in VASP, from a semilocal warm-up (160 atoms): 72 s on 16 vCPUs (AMD EPYC)."]}